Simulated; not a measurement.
{"formula": "AgZn2GaSe4", "space_group": "I-42m", "property": "point defect", "of": {"defect": "Sr on Ag's site"}, "method": {"name": "HSE06 supercell at one k-point, with the atoms held where r²SCAN left them after a search in PBEsol, and corrected for its size", "program": "VASP 6.6.1, with our DFT code for the band gap and the permittivities, and pydefect 0.10.1 for the correction", "known_error": "Twenty donors' levels were 0.13 eV from measured ones on average, but the eight deeper than 0.1 eV were 0.3 off and the worst 1.2."}, "notes": ["Charges from +1 to −1 were calculated, in a supercell of 48 atoms whose images lie 10.8 Å apart. There, at one mean-value k-point, away from Γ, VASP relaxed eleven defect structures with PBEsol, and then, with r²SCAN, the best at each charge that the defect held. A relaxation stops, often at its first step in the second functional, once it is predicted to gain under 4 meV more in the first or 8 meV in the second, and that gain is counted. One that runs out of steps may have up to 50 meV left. The size correction (after Kumagai and Oba) uses a static permittivity of 10.0 to 10.1 by axis.", "Only the nearest neighbours are listed, so longer bonds may be left out.", "A shallow level's depth isn't the hybrid's own, since the model takes its mass and permittivity from the study in r²SCAN.", "The remaining notes are on the crystal's structure and ground state.", "r²SCAN puts Cu's and Ag's filled d levels too high, so such a compound's gap is typically 0.6 to 1.1 eV too narrow, and can close."], "caution": "Some of these results are doubtful; see the notes after them.", "structure": {"cell": {"a": 5.823, "c": 11.212}, "sites": [["Ag", "2a", 0, 0, 0], ["Zn", "4d", 0, 0.5, 0.25], ["Ga", "2b", 0, 0, 0.5], ["Se", "8i", 0.2346, 0.2346, 0.3707]], "relaxed_in": "r²SCAN", "starting_structure": "a calculated one from the Materials Project"}, "values": {"host_band_gap_eV": 1.84, "stable_charges": [1, 0], "transition_levels": [{"charges": "+1/0", "above_valence_band_eV": 1.82, "below_conduction_band_eV": 0.02, "kind": "shallow donor"}]}, "ground_state": {"method": "r²SCAN", "program": "our DFT code", "energy_above_hull_meV_per_atom": 9, "magnetic_order": "none"}, "notes_on_the_results": {"notes": ["VASP then ran HSE06 on two of the defect's structures and on the perfect cell, with the atoms held. Those are the states that were stable in r²SCAN or might become so, and the hybrid hasn't tested any other charge. The valence-band top is the perfect cell's highest level, moved by r²SCAN's step from its k-point to the true top, and the gap of 1.8 eV is HSE06's by our DFT code.", "As the Fermi level rises through the gap, the defect's charge goes from +1 to 0. (+1/0) is shallow: no deeper state of its electron was found, and a hydrogen-like model with a calculated band mass of 0.13 free-electron masses binds it by roughly 0.017 eV. No negative state was found to be stable in the gap.", "Counting from the valence-band top, the study from r²SCAN's energies, in the same gap, has (+1/0) shallow, about 0.017 eV from the conduction-band bottom by a hydrogen-like model.", "At a charge of +1, it has 4 Se at 2.90 Å, where Ag had 4 Se at 2.62 Å.", "In HSE06 some of the charge is in a band at a charge of 0, so that state is left out.", "At a charge of −1 the extra electrons spread widely from each of the search's usual starting structures that settled in PBEsol, whose conduction band lies too low. So four distorted starting structures were relaxed again at a k-point where that band lies 0.55 eV higher. The lowest structure that kept those electrons localised was relaxed in r²SCAN at the usual k-point, and kept them there too.", "These further numbers aren't settled. A state at a charge of 0 isn't counted, since some of the charge is in a band. If it is counted, then by HSE06's own states, at +1 and 0, (+1/0) lies 0.81 eV inside the conduction band. The energy of so spread an electron depends on the cell. At its one k-point, the perfect crystal's lowest empty level lies 1.08 eV above the conduction-band bottom, and the electron gains up to 0.11 eV by exchange with itself.", "The remaining notes are on the crystal's structure and ground state.", "Learned potentials relaxed some other structures of this formula and put them higher, and DFT didn't calculate them, so one may still be lower."]}, "run_times": {"this_property": ["Our DFT code, r²SCAN single point (8 atoms, 75 k-points): 5 s on 4 vCPUs (Intel Xeon 6975P-C).", "Our DFT code, HSE06 single point (8 atoms, 75 k-points): 35 s on 16 vCPUs (AMD EPYC).", "Our DFT code, r²SCAN single point with band energies (8 atoms, 5×5×5 k-mesh, bands at 4 k-points): 9 s on 4 vCPUs (AMD EPYC).", "Our DFT code, r²SCAN DFPT Γ-point phonons, permittivity and Born charges with their ground state (8 atoms, 147 k-points, 8×8×8 k-mesh for the density and further k-points of its own for the field's response): 74 s on 16 vCPUs (AMD EPYC).", "pydefect, finite-size charge corrections, 13 runs: 2 to 3 s each on 4 vCPUs, summing to 27 s.", "Its runs, timed or not, include those on the perfect crystal, and the semilocal search for the defect's structures."]}}